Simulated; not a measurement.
{"formula": "Pb6O(BO3)3F", "space_group": "Pbcm", "property": "spin–orbit splittings at the band edges", "method": {"name": "r²SCAN with spin–orbit coupling", "program": "dft", "known_error": "In our tests on 11 semiconductors with no atom heavier than tellurium, r²SCAN's split-off energies were typically 5% under the measured ones (in Carrier and Wei, arXiv:cond-mat/0403409), while its gaps are usually too narrow, and its spin splittings have had only one test against measurement (Sakano et al., arXiv:1205.3005)."}, "notes": ["The bands, and so the gap, were made self-consistent with spin–orbit coupling, with no atom moved.", "The crystal has an inversion, which with time reversal keeps every level twofold, so no band's spins are split.", "The remaining notes are on the crystal's structure and ground state.", "The gap in r²SCAN is typically 20 to 30% too narrow, by our tests.", "With spin–orbit coupling a gap in r²SCAN is usually too narrow, so it needn't be nearer the real one than the gap without."], "caution": "The crystal's structure or ground state is in some doubt; see the notes after the results.", "structure": {"cell": {"a": 6.888, "b": 17.216, "c": 11.132}, "sites": [["Pb", "4d", 0.0702, 0.0297, 0.25], ["Pb", "4d", 0.4151, 0.4366, 0.25], ["Pb", "8e", 0.0103, 0.1645, 0.5894], ["Pb", "8e", 0.4678, 0.6551, 0.0624], ["B", "4d", 0.3069, 0.2263, 0.25], ["B", "8e", 0.2779, 0.0053, 0.5032], ["O", "4d", 0.085, 0.4107, 0.25], ["O", "4d", 0.4065, 0.1537, 0.25], ["O", "8e", 0.2302, 0.5349, 0.5984], ["O", "8e", 0.2785, 0.0859, 0.5066], ["O", "8e", 0.2716, 0.2421, 0.6402], ["O", "8e", 0.3279, 0.5333, 0.1081], ["F", "4d", 0.1568, 0.7725, 0.25]], "relaxed_in": "r²SCAN", "starting_structure": "a calculated one from the Materials Project"}, "values": {"r²SCAN_gap_without_the_coupling_eV": 3.3, "r²SCAN_gap_with_the_coupling_eV": 3.11, "valence_top_at": "Γ", "conduction_bottom_at": "Γ", "valence_spin_splitting_meV": 0, "valence_spin_splitting_coefficient_α_eV_Å": 0, "conduction_spin_splitting_meV": 0, "conduction_spin_splitting_coefficient_α_eV_Å": 0}, "ground_state": {"method": "r²SCAN", "program": "dft", "energy_above_hull_meV_per_atom": 2, "magnetic_order": "none"}, "notes_on_the_results": {"notes": ["Without the coupling, neither edge is a threefold level that lies clear of the other bands, so no split-off energy is given.", "The remaining notes are on the crystal's structure and ground state.", "The ground state's band edges weren't searched for again with spin–orbit coupling, so its gap with that may be too wide."]}, "run_times": {"this_property": ["r²SCAN+SOC single point with band energies (80 atoms, 8 k-points, with a search for the band edges over many further k-points): 2.5 min on 16 vCPUs (Intel Xeon)."]}}